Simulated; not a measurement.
{"subject": "A step of wet etching: the Al–O bond of AlF₂(H₂O)–OAl(OH)₂(H₂O), attacked in water by HF, with 3 further water molecules", "context": "The cluster is a free molecule that stands for one site of Al₂O₃, with no lattice to hold it. A metal starts with at most four neighbours here, fewer than it has in many solids, and so may react far more easily than its film. Its levels include its uptake of water, which is taken to be fast, so they aren't like for like with a nonmetal's. It can take up only the case's own few waters, which it shares with any second metal, so it may still have too few. The etchant is met in dilute HF. Clusters and etchants are crossed systematically, so this needn't be a workable etch, and one step's rate isn't a film's etch rate.", "cluster_smiles": "[OH][Al]([OH])(<-[OH2])[O:2][Al:1](<-[OH2])([F])[F]", "etchant_smiles": "[FH:3]", "numbered_atoms": "1 is the centre, 2 leaves it, and 3 or an atom like it attacks. Protons on N, O, S and halogens are free to move, so the names are of the starting forms.", "total_charge": 0, "method": {"search": "A learned potential (OrbMol-v2), with a correction for the solvent that we fitted to DFT, searched at random for the complexes, intermediates and saddles, with protons passing directly or by way of the other molecules. It kept only paths on which the named etchant breaks the named bond, though a water may bind the centre too, and which leave the cluster's other bonds whole. So an attack by another of the molecules, on another bond or on a capping group may be faster. It also left out structures with a further bridge to a metal, which can be much lower. Most of that search ran on a quicker network that we taught to copy the potential, which then refined the lowest. A second search tried more of the waters on each metal, and other ways of sharing them and their protons, at the minima and saddles of the likelier paths, and a third did so again at those that then seemed to decide the barrier. DFT converged those that seemed clearly lower, and ωB97M-V chose among them. B3LYP-D4 binds each of a metal's ligands about 10 kJ/mol more weakly than ωB97M-V. That, and its liking for H₃O⁺, were then allowed for in choosing those forms, the paths and the side wells. All structures are closed shells, so no path by way of radicals, or of the solid's own electrons and holes, was searched.", "structures_and_vibrations": "B3LYP-D4 in PySCF, in a C-PCM continuum of water with SMD's radii (but at least 2 Å for metals), then converged the lowest candidates, followed each saddle downhill to both its ends by relaxations in short steps, and gave the vibrations, by differences of its forces. Its basis is def2-SVP on H to F, and def2-TZVP on heavier atoms without the main groups' f functions, with diffuse functions on N, chalcogens and halogens. Every structure, vibration and energy here is from DFT or beyond. ", "energies": "Final energies are single points by PySCF, in the def2-TZVPD basis with density fitting, in SMD's continuum of water at 25 °C, with SMD18's radii for Br and I and at least 2 Å for each metal. Elements past Kr have def2's scalar-relativistic core potentials, and there is no other relativity, no spin–orbit coupling and no counterpoise correction. The second continuum is C-PCM, with 1.2 times the van der Waals radii (1.32 Å for H, and at least 2.4 Å for metals) and no surface tensions. The values in a vacuum are on the same structures. There most ions with two or more negative charges don't bind their last electrons, which only the basis holds in. CCSD(T) is a composite estimate of its basis limit in a vacuum, with ωB97M-V's solvation energy added: Hartree–Fock in quadruple zeta, MP2's correlation extrapolated from triple and quadruple zeta (both by PySCF), and Psi4's DLPNO-CCSD(T) less its local MP2 in triple zeta, with its normal cut-offs, but for a tight one on pairs and looser ones on triples. The bases are jun-cc-pV(n+d)Z for H, B to F and Al to Cl, cc-pwCVnZ for the d block, and aug-cc-pwCVnZ less its highest diffuse shell for the heavier p block, with core potentials from Cu on. The d block's outer cores and the heavier p block's d shells are correlated, and other cores are frozen. On 14 small reactions of ours, the local approximation was 0.014 eV (0.6% of their mean size) from canonical CCSD(T) on average, and at most 0.04 eV (3%), and bound every complex a little too weakly.", "charges_and_bond_orders": "Charges, Wiberg's bond orders (both in intrinsic atomic orbitals) and frontier levels are ωB97M-V's in SMD. Atoms are numbered by their lines in that point's own structure, and angles are in degrees.", "free_energies": "A free energy adds to each method's energy the zero-point and thermal terms of a rigid rotor and harmonic oscillator, with Grimme's free-rotor entropy for soft modes, at 1 mol/L. Each state is the lowest arrangement that was found for it, with no symmetry number or entropy of conformers, so values are for one bond. Changes of conformer and of hydrogen bonds, the moves of protons away from an intermediate's centre or within the reactants' and products' complexes, and a metal's uptake of water are all taken to be fast.", "barriers_and_rates": "The barrier is the largest rise in free energy along the path, from the separate reactants, their complex, or any intermediate that is reached before that rise's top. B3LYP-D4, with estimated thermal terms, judges which minima off the path are so reached. But where such a minimum seemed deep enough to raise the barrier, and its way in lay within about 30 kJ/mol of that top, ωB97M-V at 25 °C settles it for all methods. Every method's barrier is along the path that is lowest by ωB97M-V, which needn't be its own lowest. Rates are Eyring's, with no tunnelling or recrossing. The continuum is that of pure water at 25 °C at every temperature, which is a rough stand-in for a hot or concentrated bath, and its own entropy is counted in the energy. Bringing molecules together costs a gas's entropy here, so a barrier from the separate reactants probably grows too fast with temperature, by roughly 15 kJ/mol in 100 K, and these rates give no reliable activation energy."}, "known_errors": "These calculations missed their check against measurements, in every method. On 31 measured rates of molecules in water, ωB97M-V's barriers are 13 kJ/mol (17%) off on average, which is over a hundredfold in rate. It orders 49 of 53 clearly different pairs of molecules' rates rightly, but its differences are about as far off as the measured ones are large. Against 19 etch rates of Si, Ge and their compounds, each taken as one site's barrier, it's 27 kJ/mol (30%) off, and orders only 16 of 21 clear pairs rightly, so it doesn't predict selectivities. Its 22 activation energies are 30 kJ/mol (51%) too low on average. No molecule tested an oxidation, fluoride's attack on Si, or any bond of Si or Ge but Si–O, and nothing tested HfO₂, ZrO₂, a low-k film or any III–V compound but AlN. For metals, ωB97M-V's barriers are 15 kJ/mol (29%) too low on average for eight exchanges on dissolved Al and Ga. Against nine etch rates of metals' oxides they are 44 (54%) too low, and order only 8 of 14 clear pairs rightly. In our own tests, three new searches in place of the one, with an earlier and less thorough way of following them up, moved 102 barriers by 4 kJ/mol (6%) on average, 13 of them by over 10, and by at most 26. Converging and vibrating the structures again in a triple-zeta basis on every atom moved 21 smaller cases' barriers by 1.2 kJ/mol (1.4%) on average, and by at most 4. The forces leave out the grid's response. Adding it, on a finer grid, moved 34 structures' free energies by 0.3 kJ/mol on average (0.4% of a typical barrier), and by at most 3.", "separate_reactants": {"about": "The zero of every level is the cluster alone at 1 mol/L, and the etchant together with its waters at 1 mol/L, each in the continuum. The cluster's form has OH(Al) and OH(Al)(Al) in place of the named form's O(Al)(Al) and OH₂(Al), since none was found that is clearly lower by ωB97M-V. Its metal has taken up no more water there, so the other levels include any that it then binds.", "cluster": {"centre": "Al6", "centre's_charge": 1.68, "centre's_neighbours": [{"atoms": "Al6–O5", "group": "OH(Al), which leaves", "length_ang": 1.817, "bond_order": 0.43, "charge": -0.9, "hydrogen_bonds_accepted": 0}, {"atoms": "Al6–O7", "group": "OH", "length_ang": 1.753, "bond_order": 0.56, "charge": -0.91, "hydrogen_bonds_accepted": 1, "angle_from_the_leaving_atom": 101}, {"atoms": "Al6–F8", "group": "F", "length_ang": 1.693, "bond_order": 0.57, "charge": -0.66, "hydrogen_bonds_accepted": 0, "angle_from_the_leaving_atom": 108}, {"atoms": "Al6–F9", "group": "F", "length_ang": 1.693, "bond_order": 0.57, "charge": -0.66, "hydrogen_bonds_accepted": 0, "angle_from_the_leaving_atom": 110}], "highest_filled_eV": -11.103, "lowest_empty_eV": 0.405}, "etchant_with_its_waters": {"molecules": "HF + 3 H₂O", "highest_filled_eV": -11.694}}, "mechanism": "binding first: the metal takes a new group, beside its waters or in place of one, and the bond breaks afterwards", "lowest_path_found": [{"point": "the reactants' complex", "molecules": "Al₂H₁₁O₇F₂⁺ + F⁻ + H₂O", "free_energy_at_25_C_kJ_per_mol": {"ωB97M-V": -37.7, "PBE0-D3(BJ)": -29.8, "r²SCAN-D4": -44.0, "LC-ωPBE-D3(BJ)": -36.0, "ωB97M-V in C-PCM": -44.2}, "energy_without_thermal_terms_by_ωB97M-V_kJ_per_mol": -108.4, "centre": "Al6", "centre's_charge": 1.52, "centre's_neighbours": [{"atoms": "Al6–O5", "group": "OH(Al), which leaves", "length_ang": 1.934, "bond_order": 0.35, "charge": -0.89, "hydrogen_bonds_accepted": 0}, {"atoms": "Al6–O3", "group": "OH₂", "length_ang": 1.963, "bond_order": 0.34, "charge": -0.72, "hydrogen_bonds_accepted": 0, "angle_from_the_leaving_atom": 90}, {"atoms": "Al6–F8", "group": "F", "length_ang": 1.764, "bond_order": 0.48, "charge": -0.7, "hydrogen_bonds_accepted": 0, "angle_from_the_leaving_atom": 172}, {"atoms": "Al6–F9", "group": "F", "length_ang": 1.764, "bond_order": 0.48, "charge": -0.7, "hydrogen_bonds_accepted": 0, "angle_from_the_leaving_atom": 91}, {"atoms": "Al6–O12", "group": "OH₂", "length_ang": 1.964, "bond_order": 0.34, "charge": -0.72, "hydrogen_bonds_accepted": 0, "angle_from_the_leaving_atom": 87}, {"atoms": "Al6–O13", "group": "OH₂", "length_ang": 1.962, "bond_order": 0.33, "charge": -0.72, "hydrogen_bonds_accepted": 0, "angle_from_the_leaving_atom": 86}]}, {"point": "saddle 1", "what": "Between the two ends of its descents, Al6–F10 forms.", "unstable_mode_per_cm": "124i", "that_mode_mostly_changes": ["Al6–F10"], "free_energy_at_25_C_kJ_per_mol": {"ωB97M-V": -10.0, "PBE0-D3(BJ)": 3.3, "r²SCAN-D4": -13.8, "LC-ωPBE-D3(BJ)": -5.2, "ωB97M-V in C-PCM": -16.4}, "energy_without_thermal_terms_by_ωB97M-V_kJ_per_mol": -82.1, "centre": "Al6", "centre's_charge": 1.6, "centre's_neighbours": [{"atoms": "Al6–O5", "group": "OH(Al), which leaves", "length_ang": 1.798, "bond_order": 0.46, "charge": -0.89, "hydrogen_bonds_accepted": 0}, {"atoms": "Al6–F8", "group": "F", "length_ang": 1.734, "bond_order": 0.5, "charge": -0.64, "hydrogen_bonds_accepted": 1, "angle_from_the_leaving_atom": 102}, {"atoms": "Al6–F9", "group": "F", "length_ang": 1.697, "bond_order": 0.57, "charge": -0.65, "hydrogen_bonds_accepted": 0, "angle_from_the_leaving_atom": 114}, {"atoms": "Al6–F10", "group": "F", "length_ang": 2.664, "bond_order": 0.12, "charge": -0.68, "hydrogen_bonds_accepted": 1, "angle_from_the_leaving_atom": 80}, {"atoms": "Al6–O11", "group": "OH", "length_ang": 1.758, "bond_order": 0.57, "charge": -0.95, "hydrogen_bonds_accepted": 1, "angle_from_the_leaving_atom": 109}], "other_imaginary_modes_counted_as_real_per_cm": ["73i"]}, {"point": "intermediate 1", "what": "an intermediate with the bond whole, and a new group other than water on the metal", "molecules": "Al₂H₁₁O₇F₃ + H₂O", "free_energy_at_25_C_kJ_per_mol": {"ωB97M-V": -60.5, "PBE0-D3(BJ)": -40.8, "r²SCAN-D4": -62.4, "LC-ωPBE-D3(BJ)": -51.6, "ωB97M-V in C-PCM": -66.8}, "energy_without_thermal_terms_by_ωB97M-V_kJ_per_mol": -144.5, "centre": "Al6", "centre's_charge": 1.52, "centre's_neighbours": [{"atoms": "Al6–O5", "group": "OH(Al), which leaves", "length_ang": 1.912, "bond_order": 0.38, "charge": -0.88, "hydrogen_bonds_accepted": 0}, {"atoms": "Al6–O7", "group": "OH₂", "length_ang": 2.016, "bond_order": 0.31, "charge": -0.73, "hydrogen_bonds_accepted": 0, "angle_from_the_leaving_atom": 90}, {"atoms": "Al6–F8", "group": "F", "length_ang": 1.765, "bond_order": 0.49, "charge": -0.69, "hydrogen_bonds_accepted": 0, "angle_from_the_leaving_atom": 94}, {"atoms": "Al6–F9", "group": "F", "length_ang": 1.791, "bond_order": 0.43, "charge": -0.66, "hydrogen_bonds_accepted": 1, "angle_from_the_leaving_atom": 93}, {"atoms": "Al6–F10", "group": "F", "length_ang": 1.806, "bond_order": 0.41, "charge": -0.65, "hydrogen_bonds_accepted": 1, "angle_from_the_leaving_atom": 92}, {"atoms": "Al6–O11", "group": "OH₂", "length_ang": 2.005, "bond_order": 0.31, "charge": -0.69, "hydrogen_bonds_accepted": 0, "angle_from_the_leaving_atom": 174}]}, {"point": "saddle 2", "what": "Between the two ends of its descents, Al6–O5 breaks.", "unstable_mode_per_cm": "52i", "that_mode_mostly_changes": ["O5–Al6"], "free_energy_at_25_C_kJ_per_mol": {"ωB97M-V": -22.1, "PBE0-D3(BJ)": -6.0, "r²SCAN-D4": -22.7, "LC-ωPBE-D3(BJ)": -13.6, "ωB97M-V in C-PCM": -32.9}, "energy_without_thermal_terms_by_ωB97M-V_kJ_per_mol": -96.1, "centre": "Al6", "centre's_charge": 1.62, "centre's_neighbours": [{"atoms": "Al6–O5", "group": "OH(Al), which leaves", "length_ang": 2.906, "bond_order": 0.09, "charge": -0.9, "hydrogen_bonds_accepted": 1}, {"atoms": "Al6–O7", "group": "OH", "length_ang": 1.756, "bond_order": 0.57, "charge": -0.93, "hydrogen_bonds_accepted": 1, "angle_from_the_leaving_atom": 75}, {"atoms": "Al6–F8", "group": "F", "length_ang": 1.702, "bond_order": 0.55, "charge": -0.67, "hydrogen_bonds_accepted": 0, "angle_from_the_leaving_atom": 75}, {"atoms": "Al6–F9", "group": "F", "length_ang": 1.716, "bond_order": 0.54, "charge": -0.67, "hydrogen_bonds_accepted": 0, "angle_from_the_leaving_atom": 178}, {"atoms": "Al6–F10", "group": "F", "length_ang": 1.724, "bond_order": 0.49, "charge": -0.63, "hydrogen_bonds_accepted": 1, "angle_from_the_leaving_atom": 75}]}, {"point": "the products' complex", "molecules": "AlH₆O₃F₃ + AlH₇O₅", "free_energy_at_25_C_kJ_per_mol": {"ωB97M-V": -45.2, "PBE0-D3(BJ)": -26.3, "r²SCAN-D4": -47.6, "LC-ωPBE-D3(BJ)": -36.6, "ωB97M-V in C-PCM": -50.9}, "energy_without_thermal_terms_by_ωB97M-V_kJ_per_mol": -123.7, "centre": "Al6", "centre's_charge": 1.53, "centre's_neighbours": [{"atoms": "Al6–O5", "group": "OH(Al), which leaves", "length_ang": 3.985, "bond_order": 0, "charge": -0.92, "hydrogen_bonds_accepted": 1}, {"atoms": "Al6–O7", "group": "OH₂", "length_ang": 1.944, "bond_order": 0.36, "charge": -0.73, "hydrogen_bonds_accepted": 0}, {"atoms": "Al6–F8", "group": "F", "length_ang": 1.768, "bond_order": 0.46, "charge": -0.71, "hydrogen_bonds_accepted": 0}, {"atoms": "Al6–F9", "group": "F", "length_ang": 1.768, "bond_order": 0.48, "charge": -0.7, "hydrogen_bonds_accepted": 0}, {"atoms": "Al6–F10", "group": "F", "length_ang": 1.804, "bond_order": 0.41, "charge": -0.64, "hydrogen_bonds_accepted": 1}, {"atoms": "Al6–O11", "group": "OH₂", "length_ang": 1.956, "bond_order": 0.34, "charge": -0.73, "hydrogen_bonds_accepted": 0}, {"atoms": "Al6–O13", "group": "OH₂", "length_ang": 2.021, "bond_order": 0.3, "charge": -0.69, "hydrogen_bonds_accepted": 0}]}], "barrier": {"at_25_C_kJ_per_mol": {"ωB97M-V": 38.3, "PBE0-D3(BJ)": 34.9, "r²SCAN-D4": 39.6, "LC-ωPBE-D3(BJ)": 38.0, "ωB97M-V in C-PCM": 34.0}, "range_over_the_methods_kJ_per_mol": 5.6, "that_range_as_percent_of_ωB97M-V's_barrier": 15, "by_ωB97M-V_it_runs": "from intermediate 1 to saddle 2", "its_parts_by_ωB97M-V_kJ_per_mol": {"energy_in_a_vacuum": 55.4, "the_continuum": -6.9, "zero_point_energy": -5.8, "thermal_enthalpy": 1.4, "minus_T_times_entropy": -5.7}, "the_same_rise_by_the_structures'_B3LYP-D4_kJ_per_mol": 35.7}, "rates": [{"celsius": 25, "barrier_by_ωB97M-V_kJ_per_mol": 38.3, "log10_of_the_rate_per_second_with_1_mol_per_L_of_etchant": {"ωB97M-V": 6.1, "PBE0-D3(BJ)": 6.7, "r²SCAN-D4": 5.8, "LC-ωPBE-D3(BJ)": 6.1, "ωB97M-V in C-PCM": 6.8}}, {"celsius": 80, "barrier_by_ωB97M-V_kJ_per_mol": 37.6, "log10_of_the_rate_per_second_with_1_mol_per_L_of_etchant": {"ωB97M-V": 7.3, "PBE0-D3(BJ)": 7.8, "r²SCAN-D4": 7.1, "LC-ωPBE-D3(BJ)": 7.4, "ωB97M-V in C-PCM": 8.0}}], "net_reaction": {"about": "That bond's reaction with the neutral reagent, between separate molecules in the continuum with no explicit water, each at 1 mol/L but for water, which is pure. The form of [OH][Al]([OH])(<-[OH2])[O][Al](<-[OH2])([F])[F] that is used has OH(Al) and OH(Al)(Al) in place of the named form's O(Al)(Al) and OH₂(Al), since none was found that is clearly lower by ωB97M-V. Against eight measured equilibria, ωB97M-V's net reactions are 28 kJ/mol (109%) too favourable for the four in which HF replaces a borate's OH, and 6 (47%) off on average for the rest. Against the NBS tables (Wagman et al., J. Phys. Chem. Ref. Data 11, Suppl. 2, 1982), ωB97M-V in SMD hydrates a lone HF 14 kJ/mol (43%) too weakly, and a water 4 kJ/mol (16%) too strongly, which by itself makes the side with HF too high.", "smiles": "F + [OH][Al]([OH])(<-[OH2])[O][Al](<-[OH2])([F])[F] >> [OH2]->[Al]([F])([F])[F] + [OH][Al]([OH])([OH])<-[OH2]", "free_energy_at_25_C_kJ_per_mol": {"ωB97M-V": -16.5, "PBE0-D3(BJ)": -9.5, "r²SCAN-D4": -12.7, "LC-ωPBE-D3(BJ)": -12.8, "CCSD(T)": -19.3, "ωB97M-V in C-PCM": -3.6}, "energy_without_thermal_terms_by_ωB97M-V_kJ_per_mol": 0.8}, "starts_in_the_search": 11351, "series": ["MF₂(H₂O)–OM(OH)₂(H₂O), in which what changes is the element M", "AlF₂(H₂O)–OAl(OH)₂(H₂O) with each etchant"], "structures_ang": {"the separate cluster": ["O 0.246 2.043 1.744", "Al 0.892 0.700 0.873", "O 0.935 1.002 -0.944", "O 2.445 0.309 1.514", "O -0.216 -0.752 0.807", "Al -1.362 -1.384 -0.453", "O -0.749 -0.586 -1.889", "F -1.219 -3.070 -0.473", "F -2.950 -0.953 -0.053", "H -0.648 2.347 1.539", "H 0.955 1.908 -1.293", "H -0.199 -1.282 1.624", "H 2.963 -0.393 1.098", "H -1.347 -0.319 -2.601", "H 0.253 0.431 -1.492"], "the reactants' complex": ["O 0.165 -2.656 -0.989", "Al -1.057 -1.736 -0.146", "O 0.983 1.883 1.443", "O -2.135 -2.708 0.794", "O -0.080 -0.581 0.813", "Al 1.686 0.202 0.712", "O -2.013 -0.725 -1.326", "F 3.272 0.898 0.380", "F 2.046 -0.327 2.355", "F -1.231 1.504 -1.724", "O -1.305 2.819 0.554", "O 2.292 -1.483 -0.097", "O 1.157 0.841 -1.066", "H 0.039 -2.934 -1.906", "H 0.091 2.237 1.133", "H 0.233 1.131 -1.326", "H -2.894 -2.291 1.225", "H -1.720 0.284 -1.530", "H -2.977 -0.811 -1.385", "H -2.057 2.505 1.079", "H -1.383 2.356 -0.320", "H -0.470 -0.364 1.674", "H 3.025 -1.384 -0.724", "H 1.571 -2.021 -0.556", "H 1.786 1.451 -1.478", "H 0.976 1.911 2.412"], "saddle 1": ["O 2.110 0.069 -0.312", "Al 0.347 -0.373 -1.000", "O -1.428 -0.557 -1.653", "O 0.092 -1.684 0.441", "O -0.332 0.964 0.190", "Al -1.353 0.928 1.669", "O 0.605 1.169 -2.276", "F -0.205 1.299 2.914", "F -2.467 2.203 1.780", "F -3.130 0.115 -0.142", "O -1.790 -0.741 2.006", "O 2.315 0.560 2.256", "O 1.095 -1.587 -2.085", "H 2.215 0.268 0.672", "H -2.243 -0.264 -0.980", "H -0.025 -2.598 0.139", "H -1.653 -1.404 -2.064", "H 1.365 1.094 -2.877", "H -0.164 1.360 -2.838", "H -0.639 -1.483 1.108", "H -2.566 -0.957 1.459", "H 0.076 1.825 0.010", "H 2.927 1.279 2.475", "H 1.430 0.871 2.555", "H 0.605 -1.804 -2.888", "H 2.815 -0.549 -0.561"], "intermediate 1": ["O 0.451 -1.600 1.373", "Al 1.251 -0.003 1.329", "O 2.567 0.466 2.391", "O 2.479 -0.666 -0.094", "O 0.510 1.008 0.000", "Al -0.348 0.538 -1.643", "O -0.800 -1.279 -0.895", "F -0.005 2.089 -2.411", "F -1.955 1.054 -1.044", "F 1.159 -0.238 -2.266", "O -1.264 -0.152 -3.288", "O -0.014 0.854 2.561", "O -2.438 0.813 1.561", "H -0.187 -1.732 2.087", "H 3.459 0.238 2.099", "H 2.818 -1.569 0.005", "H 2.083 -0.595 -1.008", "H -0.555 -2.003 -1.491", "H -0.374 -1.502 -0.004", "H -0.755 -0.116 -4.114", "H -2.126 0.251 -3.484", "H 0.179 1.867 0.302", "H 0.014 0.613 3.500", "H -0.976 0.822 2.257", "H -2.883 -0.038 1.694", "H -2.289 0.880 0.584"], "saddle 2": ["O 2.710 0.869 -0.574", "Al 1.096 0.473 0.104", "O 0.312 1.701 -1.186", "O 1.875 -0.749 1.484", "O -0.568 0.104 0.743", "Al -2.778 -0.456 -1.059", "O -2.151 1.101 -1.577", "F -3.454 -0.487 0.502", "F -4.072 -0.858 -2.111", "F -1.655 -1.742 -1.294", "O -0.346 -2.032 2.229", "O 0.877 -1.093 -1.081", "O 1.251 1.987 1.428", "H 3.480 0.437 -0.185", "H 0.790 1.849 -2.016", "H 1.204 -1.391 1.847", "H 2.655 -1.267 1.228", "H -0.663 1.501 -1.407", "H -2.594 1.533 -2.321", "H -0.619 -1.248 1.659", "H -0.558 -2.818 1.704", "H -1.044 0.828 1.169", "H 1.302 -1.041 -1.950", "H -0.058 -1.384 -1.222", "H 2.153 2.317 1.578", "H 0.855 1.863 2.307"], "the products' complex": ["O -1.031 1.065 -1.295", "Al -0.987 -0.659 -1.756", "O -2.242 -1.494 -2.669", "O -1.808 -1.072 -0.018", "O 0.509 -1.513 -1.274", "Al 0.965 0.521 2.123", "O 1.493 -0.993 1.025", "F 2.597 1.192 2.221", "F 1.123 -0.486 3.567", "F -0.798 0.181 1.949", "O 0.758 1.587 0.496", "O -0.225 -0.149 -3.574", "O 0.363 2.123 3.200", "H -0.919 1.710 -2.006", "H -2.942 -1.916 -2.154", "H -1.869 -2.012 0.212", "H -1.418 -0.604 0.780", "H 1.519 -1.833 1.508", "H 1.092 -1.192 0.099", "H 0.049 1.387 -0.210", "H 1.579 1.811 0.035", "H 1.218 -1.560 -1.929", "H 0.655 0.263 -3.600", "H -0.216 -0.846 -4.251", "H -0.473 2.024 3.683", "H 1.009 2.463 3.840"]}, "run_times": ["search by a learned potential (OrbMol-v2) plus a model of solvation (26 atoms): 719 s on 32 vCPUs (AMD EPYC).", "convergence of saddles, with the descents to their ends, by B3LYP-D4 in C-PCM water, in PySCF, 5 runs (26 atoms): 443 to 880 s each on 8 vCPUs (AMD EPYC, Intel Xeon).", "relaxation of the lowest candidates by B3LYP-D4 in C-PCM water, in PySCF, 8 runs (15 to 26 atoms): 231 to 502 s each on 8 vCPUs (AMD EPYC, Intel Xeon).", "search by a learned potential (OrbMol-v2) plus a model of solvation, 7 runs (11 to 26 atoms): 74 to 1,707 s each on 16 vCPUs (AMD EPYC, Intel Xeon).", "vibrations by B3LYP-D4 in C-PCM water, in PySCF, 10 runs (15 to 26 atoms): 202 to 1,437 s each on 16 vCPUs (AMD EPYC).", "def2-TZVPD single points in PySCF, in four functionals in SMD water, and in ωB97M-V also in C-PCM and a vacuum, 10 runs (26 atoms): 502 to 865 s each on 8 vCPUs (AMD EPYC, Intel Xeon).", "def2-TZVPD single points in PySCF, in four functionals in SMD water, and in ωB97M-V also in C-PCM and a vacuum, 7 runs (2 to 15 atoms): 11 to 401 s each on 4 vCPUs (AMD EPYC, Intel Xeon).", "relaxation of the lowest candidates by B3LYP-D4 in C-PCM water, in PySCF, 8 runs (2 to 11 atoms): 12 to 145 s each on 4 vCPUs (AMD EPYC, Intel Xeon).", "vibrations by B3LYP-D4 in C-PCM water, in PySCF, 5 runs (2 to 11 atoms): 7 to 184 s each on 4 vCPUs (AMD EPYC, Intel Xeon).", "search by a learned potential (OrbMol-v2) plus a model of solvation, 3 runs (2 to 10 atoms): 11 to 229 s each on 4 vCPUs (AMD EPYC)."]}